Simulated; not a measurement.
{"formula": "CrTiMoO6", "space_group": "P4_2nm", "property": "lattice thermal conductivity", "of": {"temperature_K": 300}, "method": {"name": "the phonons' Boltzmann equation with three-phonon, four-phonon and isotope scattering but none by spins, and wave-like tunnelling between branches, on forces from r²SCAN+U", "program": "The DFT code, phono3py 4.13 and FourPhonon 1.3, with our own scripts for the force constants", "known_error": "In our test of r²SCAN near 300 K on 44 crystals that are bonded in three dimensions, it lay typically 13% above single crystals' measured values and 50% above polycrystals', and one in ten was off by a factor of 2. None of those was a metal or a magnet, or held hydrogen."}, "notes": ["Cr and Mo are ordered here on sites with like surroundings, over which a real sample may mix them at random. The conductivity is the ordered model's. Scattering by disorder is left out, so the disordered alloy's may be several times lower, above all where it mixes unlike masses.", "The conductivity is a mean over directions, for the perfect lattice as it is at 0 K, whether or not that survives to this temperature.", "The force constants were fitted to the forces in 78 randomly displaced supercells, with Born charges found by perturbation theory with PBEsol+U, on the crystal as relaxed in that, with a U of 2.8 eV on Cr and 4.38 eV on Mo.", "The forces are those of the ferromagnetic state that was calculated, at 0 K. Heat that the spins carry is left out, and so is their scattering of phonons. That scattering would lower the lattice's part, above all where the spins are disordered. In our test at 300 K, MnF₂, MnO and MnTe, and NiO and Fe₂O₃ with a U, came out at 0.7 to 1.4 times their measured conductivities, but Cr₂O₃ at 3.4 times.", "The strongest bonds set the cubic forces' share, which says little of a loosely held atom.", "The carriers' medians are weighted by the heat that each mode carries, and that of the free path needn't be the product of the other two. These medians follow whichever modes still carry the heat, so more scattering can raise them.", "Branches are counted from the lowest at each wavevector.", "The phonons' mesh has 405 wavevectors, and a listed mode's share of the heat is that of all its equivalent wavevectors together. The modes nearest Γ also stand for the longer waves that the mesh misses, so their shares, and those of the lowest frequencies, depend on the mesh. The four-phonon rates are sampled at random, so the lifetime and share of a mode that is scattered mostly that way can be far off.", "Tunnelling between branches is in the conductivity, and is left out of the shares of the heat and of the medians.", "The heat capacity and the diffusivity too are the vibrations' alone.", "Wavevectors q are in the reciprocal axes of the conventional cell.", "The remaining notes are on the crystal's structure and ground state.", "The gap in r²SCAN+U may be too narrow, but a U on Mo or W can also open a gap in a crystal that is really a metal.", "r²SCAN+U can choose the wrong magnetic order, or give one to a crystal that really has none."], "structure": {"cell": {"a": 4.568, "c": 9.087}, "sites": [["Cr", "2a", 0, 0, 0], ["Ti", "2a", 0, 0, 0.3379], ["Mo", "2a", 0, 0, 0.667], ["O", "4c", 0.1961, 0.1961, 0.4954], ["O", "4c", 0.1963, 0.1963, 0.8331], ["O", "4c", 0.2014, 0.2014, 0.1662]], "relaxed_in": "r²SCAN+U (U = 1 eV on Cr, 1.4 eV on Ti and 2.7 eV on Mo)", "starting_structure": "a calculated one from the Alexandria database"}, "values": {"conductivity_W_per_m_K": 6.4, "conductivity_by_axis_W_per_m_K": {"a": 6.4, "b": 6.4, "c": 6.3}, "isotopically_pure_conductivity_W_per_m_K": 6.4, "conductivity_in_100_nm_grains_W_per_m_K": 4.5, "conductivity_by_axis_within_one_100_nm_grain_W_per_m_K": {"a": 4.7, "b": 4.7, "c": 4.3}, "frequency_below_which_heat_is_carried_in_100_nm_grains_cm-1": {"50%": 127, "90%": 292}, "percent_of_heat_by_the_lowest_three_branches_in_100_nm_grains": 44, "lattice_thermal_diffusivity_mm2_per_s": 2.2, "isochoric_heat_capacity_MJ_per_m3_K": 2.89, "heat_carriers": {"median_free_path_nm": 21, "median_speed_km_per_s": 4.2, "median_lifetime_ps": 3.6, "percent_of_heat_capacity_that_carries_half_the_heat": 0.47}, "frequency_below_which_heat_is_carried_cm-1": {"50%": 94, "90%": 253}, "percent_of_heat_by_frequency_cm-1": {"0 to 50": 28, "50 to 100": 24, "100 to 150": 23, "150 to 200": 10, "200 to 250": 5, "250 to 300": 4, "300 to 350": 3, "over 350": 3}, "percent_of_heat_by_branch": {"1": 28, "2": 12, "3": 19, "4": 7, "5": 11, "6": 2, "7 to 54": 20}, "modes_that_carry_the_most_heat": [{"branch": 1, "at": "q = (1/9, 0, 0)", "equivalent_wavevectors": 4, "frequency_cm-1": 39, "speed_km_per_s": 4.6, "lifetime_ps": 43, "percent_of_heat": 6.8}, {"branch": 1, "at": "q = (1/9, 0, 1/5)", "equivalent_wavevectors": 8, "frequency_cm-1": 47, "speed_km_per_s": 4.1, "lifetime_ps": 30, "percent_of_heat": 6.2}, {"branch": 1, "at": "q = (1/9, 1/9, 0)", "equivalent_wavevectors": 4, "frequency_cm-1": 36, "speed_km_per_s": 3.1, "lifetime_ps": 98, "percent_of_heat": 6.0}, {"branch": 3, "at": "q = (1/9, 0, 0)", "equivalent_wavevectors": 4, "frequency_cm-1": 63, "speed_km_per_s": 7.6, "lifetime_ps": 12, "percent_of_heat": 5.2}, {"branch": 2, "at": "q = (0, 0, 1/5)", "equivalent_wavevectors": 2, "frequency_cm-1": 36, "speed_km_per_s": 4.6, "lifetime_ps": 55, "percent_of_heat": 3.9}, {"branch": 1, "at": "q = (0, 0, 1/5)", "equivalent_wavevectors": 2, "frequency_cm-1": 36, "speed_km_per_s": 4.6, "lifetime_ps": 55, "percent_of_heat": 3.9}, {"branch": 3, "at": "q = (0, 0, 1/5)", "equivalent_wavevectors": 2, "frequency_cm-1": 67, "speed_km_per_s": 9.0, "lifetime_ps": 15, "percent_of_heat": 3.9}, {"branch": 5, "at": "q = (1/9, 1/9, 1/5)", "equivalent_wavevectors": 8, "frequency_cm-1": 124, "speed_km_per_s": 8.1, "lifetime_ps": 3.6, "percent_of_heat": 2.6}], "heat_capacity_weighted_anharmonic_linewidth_percent_of_frequency": 4.0, "cubic_forces_at_classical_thermal_displacements_percent_of_harmonic": 14, "four_phonon_percent_of_heat_carrying_phonons_scattering": 15, "tunnelling_percent_of_conductivity": 14}, "ground_state": {"method": "r²SCAN+U", "program": "dft", "energy_above_hull_meV_per_atom": 10, "magnetic_order": "ferromagnetic"}, "notes_on_the_results": {"notes": ["The conductivity would be 19% higher without four-phonon scattering, and unchanged in the relaxation-time approximation.", "Our own correction for the longest sound waves, which phono3py's mesh samples poorly, gives 15% of the conductivity.", "The grains' walls are taken to scatter every phonon. The conductivity in grains includes 0.92 W/(m K) of tunnelling, which was calculated again with the walls' scattering added to the modes' widths. The values by axis within one grain include tunnelling.", "Tunnelling isn't calculated again for the mean values without four-phonon scattering and with one isotope of each element, but is held at 0.92 W/(m K).", "By the fitted force constants, the lowest optical mode at Γ is 78 cm⁻¹, moving the atoms mostly perpendicular to c, with 49% of its kinetic energy on Mo and 48% on Ti; and the lowest mode of the waves that double the cell, at Z, is 68 cm⁻¹, moving the atoms mostly perpendicular to c, with 42% of its kinetic energy on Mo, 37% on Ti, 11% on O and 11% on Cr. A mode can be low because its atoms are heavy, so these shares needn't show which atom is held most loosely. But a separate calculation by frozen waves gave 54 cm⁻¹ for the lowest mode of the waves that double the cell. So at least one of the two calculations is off there, and the conductivity may be too.", "A separate calculation of its harmonic spectrum, by frozen waves, found no imaginary mode at its own wavevectors."]}, "run_times": {"this_property": ["Drawing of randomly displaced supercells: 2 s on 4 vCPUs (AMD EPYC).", "r²SCAN+U single point, 82 runs (spin-polarised): from 20 s (54 atoms, 12 k-points) to 2.6 min (90 atoms, 3×3×3 k-mesh) on 16 vCPUs, summing to 69 min.", "PBEsol+U single point, 6 runs (18 atoms, spin-polarised): from 10 s (32 k-points, light settings) to 38 s (256 k-points) on 4 vCPUs (AMD EPYC), summing to 2.1 min.", "PBEsol+U search for the lowest filling of the orbitals, 2 runs (18 atoms, 18 k-points, spin-polarised, light settings): 9 to 67 s each on 4 vCPUs (AMD EPYC).", "PBEsol+U relaxation (18 atoms, 100 k-points, spin-polarised, 7 steps): 15 s on 16 vCPUs (AMD EPYC).", "PBEsol+U single point with band energies (18 atoms, 192 k-points, bands at 73 k-points, spin-polarised): 19 s on 16 vCPUs (AMD EPYC).", "PBEsol+U single point with band energies (18 atoms, 192 k-points, bands at 11 k-points, spin-polarised): 36 s on 4 vCPUs (AMD EPYC).", "PBEsol+U DFPT permittivity and Born charges with their ground state (18 atoms, 128 k-points, further k-points of its own for the field's response, spin-polarised): 44 s on 16 vCPUs (AMD EPYC).", "phono3py and FourPhonon, phonon Boltzmann transport with three-phonon scattering and randomly sampled four-phonon processes, after a fit of force constants to given forces (18 atoms, 405 three-phonon q-points): 2.9 min on 16 vCPUs (AMD EPYC).", "Together these used 20 vCPU-hours."]}}